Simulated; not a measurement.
{"formula": "LaY3(BO3)4", "space_group": "R32", "property": "Seebeck coefficient against doping and temperature", "of": {"carriers": "electrons"}, "method": {"name": "Boltzmann equation at a constant relaxation time, on HSE06's bands with spin–orbit coupling", "program": "The DFT code and BoltzTraP2 26.3.1", "known_error": "In our only tests with gaps over 1 eV in r²SCAN, on three oxides and TiCoSb, whose gaps reach 2.2 eV, it fell short of all 14 measured coefficients, typically by a third. Our tests had bands that were fitted to HSE06's levels at fewer k-points."}, "notes": ["Each mass is that of one parabolic band with as many electrons and the same conductivity or Seebeck coefficient.", "The values without an axis are for grains of all orientations side by side.", "While one sign of carrier conducts, the coefficient depends on how the relaxation time changes with energy, and not on its length. The second set of values has scattering in proportion to the density of states, which in doped crystals missed measurements by more, nearly always falling short, and sometimes had the wrong sign.", "Doping only moves the Fermi level in the static crystal's bands, which is crude at 10²¹ per cm³. Phonon drag and polarons are left out, and whether the crystal can be so doped or so heated isn't calculated.", "The remaining notes are on the crystal's structure and ground state.", "The gap in r²SCAN is typically 20 to 30% too narrow, by our tests."], "values": {"net_doping_per_cm3": [1e+18, 1e+19, 1e+20, 1e+21], "seebeck_coefficient_microvolt_per_K": {"300 K": [-413, -222, -71, -51], "600 K": [-506, -310, -135, -75], "900 K": [-587, -390, -209, -101]}, "seebeck_coefficient_with_scattering_by_density_of_states_microvolt_per_K": {"300 K": [-368, -180, -42, 113], "600 K": [-453, -258, -80, 72], "900 K": [-518, -321, -134, 28]}, "seebeck_coefficient_by_axis_microvolt_per_K": {"a": {"300 K": [-413, -222, -69, -27], "600 K": [-501, -305, -126, -54], "900 K": [-575, -379, -196, -87]}, "c": {"300 K": [-414, -222, -73, -68], "600 K": [-513, -317, -149, -94], "900 K": [-602, -406, -227, -116]}}, "conductivity_over_relaxation_time_1e18_per_ohm_m_s": {"300 K": [0.052, 0.51, 4.9, 16], "600 K": [0.046, 0.46, 4.0, 15], "900 K": [0.031, 0.31, 2.6, 12]}, "conductivity_over_relaxation_time_by_axis_1e18_per_ohm_m_s": {"a": {"300 K": [0.047, 0.47, 4.5, 9.9], "600 K": [0.042, 0.41, 3.6, 10], "900 K": [0.027, 0.27, 2.3, 9.1]}, "c": {"300 K": [0.06, 0.59, 5.7, 27], "600 K": [0.055, 0.54, 4.9, 23], "900 K": [0.039, 0.38, 3.4, 19]}}, "fermi_level_above_the_conduction_band_bottom_eV": {"300 K": [-0.06, 0.01, 0.14, 0.36], "600 K": [-0.18, -0.05, 0.11, 0.32], "900 K": [-0.34, -0.16, 0.03, 0.26]}, "conductivity_mass_in_electron_masses": {"300 K": [0.55, 0.55, 0.58, 1.8], "600 K": [0.61, 0.62, 0.71, 1.9], "900 K": [0.91, 0.92, 1.1, 2.3]}, "seebeck_mass_in_electron_masses": {"300 K": [0.54, 0.54, 0.52, 1.7], "600 K": [0.55, 0.55, 0.57, 1.3], "900 K": [0.69, 0.69, 0.75, 1.2]}, "highest_power_factor_over_relaxation_time_1e10_W_per_m_K2_s": {"300 K": 4.0, "600 K": 8.2, "900 K": 13}, "doping_at_that_power_factor_per_cm3": {"300 K": 1e+21, "600 K": 1e+21, "900 K": 4e+20}, "seebeck_coefficient_at_that_power_factor_microvolt_per_K": {"300 K": -51, "600 K": -75, "900 K": -136}, "with_a_coefficient_of_at_least_100_microvolt_per_K": {"highest_power_factor_over_relaxation_time_1e10_W_per_m_K2_s": {"300 K": 3.0, "600 K": 7.4}, "doping_at_that_power_factor_per_cm3": {"300 K": 3e+19, "600 K": 8e+19}, "seebeck_coefficient_at_that_power_factor_microvolt_per_K": {"300 K": -132, "600 K": -153}}, "gap_of_these_bands_eV": 6.45}, "structure": {"cell": {"a": 10.147, "c": 8.536}, "sites": [["La", "3a", 0, 0, 0], ["Y", "9d", 0.5375, 0, 0], ["B", "3b", 0, 0, 0.5], ["B", "9e", 0.4609, 0, 0.5], ["O", "9e", 0.5962, 0, 0.5], ["O", "9e", 0.8646, 0, 0.5], ["O", "18f", 0.0061, 0.2018, 0.1731]], "relaxed_in": "r²SCAN", "starting_structure": "a calculated one from the Alexandria database"}, "ground_state": {"method": "r²SCAN", "program": "dft", "energy_above_hull_meV_per_atom": 45, "magnetic_order": "none"}, "notes_on_the_results": {"notes": ["HSE06's levels were calculated at every k-point. A rough fit to them, from r²SCAN's bands, served only to choose the first of those k-points.", "The bands have a gap of 6.45 eV, against a gap of 4.71 eV in r²SCAN with spin–orbit coupling. HSE06 places f bands only roughly, so these results would be unreliable if the narrow f bands of La lay near a band edge, which this calculation doesn't tell.", "Within 0.3 eV of their bottom, the conduction bands have minima at Γ (one valley).", "The sums count the calculated bands' states within 1.2 eV of the band edges, with BoltzTraP2's limit on the Fermi function's argument (fd._FD_XMAX) set to 60. For the second set, our script finds the mean squared velocity at each energy in bins of 0.005 meV, on up to eight randomly shifted k-meshes.", "BoltzTraP2 interpolated the bands from 52 k-points that symmetry leaves distinct, and misses further points near the edges by about 1 meV. As a check, the sums were repeated with those further points in the interpolation, with other random shifts. That changes the given tables of Seebeck coefficients and conductivities by 3% or less, with a coefficient's size taken as at least 86 μV/K and at most 500.", "The highest power factor is sought among the dopings of 10¹⁷ to 10²¹ per cm³ that give the coefficient the carriers' own sign, and leave the Fermi level within 0.5 eV of the gap. At 300 and 600 K it is still rising at one of those limits. At 300 and 600 K its coefficient is under 100 μV/K in size, so the carriers' own conduction of heat would leave a poor thermoelectric."]}, "run_times": {"this_property": ["r²SCAN+SOC single point with band energies, 5 runs (20 atoms, 54 k-points): from 12 s (bands at 4 k-points) to 39 s (bands at 32 k-points) on 16 vCPUs, summing to 2.2 min.", "Gaussian-process model of a hybrid's correction to the bands, 4 runs: 1 to 2 s each on 4 vCPUs (Intel Xeon), summing to 7 s.", "HSE06+SOC single point with band energies, 4 runs (20 atoms, 3×3×3 k-mesh, light settings): from 3.1 min to 10 min (both of those: bands at 12 k-points) on 16 vCPUs, summing to 20 min.", "HSE06+SOC single point with band energies (20 atoms, 3×3×3 k-mesh, bands at 76 k-points, light settings): 26 min on 16 vCPUs (Intel Xeon).", "BoltzTraP2, band interpolation and Boltzmann transport, 2 runs (20 atoms, 40 bands): 47 s (52 irreducible k-points) and 48 s (72 irreducible k-points) on 4 vCPUs (Intel Xeon).", "BoltzTraP2, band interpolation and search for valleys (20 atoms, 40 bands, 52 irreducible k-points): 2 s on 4 vCPUs (Intel Xeon).", "Together these used 13 vCPU-hours."]}}